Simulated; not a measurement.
{"formula": "CuIn4", "space_group": "I4/mmm", "property": "plasma frequency and Fermi velocity", "method": {"name": "r²SCAN", "program": "The DFT code and BoltzTraP2 26.3.1", "known_error": "In our tests on 28 metals, its plasma frequencies missed the measured ones by 13% in the median and were mostly too high, most of all in the magnets Fe and FeSn, at 1.7 and 2.6 times the measured."}, "notes": ["BoltzTraP2 interpolated the bands from 380 irreducible k-points. The sums over the Fermi surface are at 300 K, without spin–orbit coupling. The plasma frequency is Drude's, unscreened. All electrons are taken to have one mean free path λ, which isn't calculated. Correlations that make electrons heavier are left out."], "caution": "The crystal's structure or ground state is in some doubt; see the notes after the results.", "structure": {"cell": {"a": 4.394, "c": 12.302}, "sites": [["Cu", "2a", 0, 0, 0], ["In", "8g", 0, 0.5, 0.1299]], "relaxed_in": "r²SCAN", "starting_structure": "a calculated one, made by putting other elements into a structure from the Materials Project or the Crystallography Open Database and relaxing it with the learned potential PET-OMat"}, "values": {"plasma_frequency_eV": 7.4, "rms_fermi_velocity_1e5_m_per_s": 12.4, "resistivity_times_mean_free_path_1e-16_ohm_m2": 11.5, "lowest_plasma_frequency_eV": 6.45, "highest_plasma_frequency_eV": 7.83, "resistivity_times_mean_free_path_along_best_axis_1e-16_ohm_m2": 10.3, "resistivity_times_mean_free_path_along_worst_axis_1e-16_ohm_m2": 14.6}, "ground_state": {"method": "r²SCAN", "program": "dft", "energy_above_hull_meV_per_atom": 30, "magnetic_order": "none"}, "notes_on_the_results": {"notes": ["The plasma frequency is 7.83 eV in the ab plane and 6.45 along c, with a root mean square of 7.40. On their own k-mesh, these sums have 0.32 states per eV and atom at the Fermi level.", "The resistivity times λ is 10.3 × 10⁻¹⁶ Ω m² in the ab plane and 14.6 along c, with a harmonic mean of 11.5.", "The remaining notes are on the crystal's structure and ground state.", "The crystal's relaxation moved far from the starting structure.", "The crystal's relaxation began in space group Ccce with 10 atoms in the primitive cell, and ended within 0.03 Å of the higher symmetry of space group I4/mmm."]}, "run_times": {"this_property": ["r²SCAN single point with band energies, 4 runs (5 atoms, 400 k-points): from 18 s to 31 s (both of those: bands at 320 k-points) on 4 vCPUs (Intel Xeon), summing to 96 s.", "r²SCAN single point with band energies (5 atoms, 400 k-points, bands at 380 k-points): 13 s on 16 vCPUs (Intel Xeon).", "BoltzTraP2, band interpolation and Boltzmann transport, 3 runs (5 atoms, 5 bands): from 10 s (87 irreducible k-points) to 18 s (380 irreducible k-points) on 4 vCPUs (AMD EPYC), summing to 39 s.", "Together these used 12 vCPU-minutes."]}}